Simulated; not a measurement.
{"formula": "K2ReOBr5", "space_group": "I4mm", "property": "effective masses", "method": {"name": "r²SCAN+rVV10 without spin–orbit coupling or phonons, as the bare bands' conductivity masses, averaged over each edge's carriers at 300 K", "program": "The DFT code and BoltzTraP2 26.3.1"}, "notes": ["A carrier's mass is the harmonic mean over directions.", "The distance to the next band is the least at one k-point, among the states within 0.1 eV of the edge.", "Spin–orbit coupling on its heavy atoms can change the masses markedly.", "Values are capped at 50 mₑ. A heavier mass is only rough, and the interpolation's noise can make it far too light.", "Coordinates of k are in the reciprocal axes of the conventional cell."], "caution": "Some of these results are doubtful; see the notes after them.", "structure": {"cell": {"a": 7.535, "c": 9.045}, "sites": [["K", "4b", 0, 0.5, 0], ["Re", "2a", 0, 0, 0.2247], ["O", "2a", 0, 0, 0.0395], ["Br", "2a", 0, 0, 0.5115], ["Br", "8c", 0.2375, 0.2375, 0.2488]], "relaxed_in": "r²SCAN+rVV10", "starting_structure": "a calculated one from the Alexandria database"}, "values": {"electron_mass_mₑ": 2.7, "electron_masses_by_direction_mₑ": {"in the ab plane": 3.4, "along c": 1.9}, "electron_density_of_states_mass_mₑ": 8.4, "effective_density_of_conduction_states_at_300_K_per_cm3": 6.1e+20, "conduction_bottom_at": "zone-boundary point k = (0.5, 0.5, 0)", "distance_to_the_next_conduction_band_eV": 0.0, "hole_mass_mₑ": 2.1, "hole_masses_by_direction_mₑ": {"in the ab plane": 1.4, "along c": "over 50"}, "hole_density_of_states_mass_mₑ": 5.4, "effective_density_of_valence_states_at_300_K_per_cm3": 3.1e+20, "valence_top_at": "zone-boundary point k = (0.5, 0.5, 0)", "distance_to_the_next_valence_band_eV": 0.81}, "ground_state": {"method": "r²SCAN+rVV10", "program": "dft", "energy_above_hull_meV_per_atom": 68, "magnetic_order": "none"}, "notes_on_the_results": {"notes": ["Holes, whose edge lies at the zone-boundary point k = (0.5, 0.5, 0): 1.37 mₑ in the ab plane and 2200 along c, with a harmonic mean of 2.06. Their density-of-states mass, with all bands and valleys, is 5.38 mₑ. At the edge's own wavevector, the next band lies 0.87 eV lower. Among the states within 0.1 eV of the edge, that vertical distance falls to about 0.81 eV.", "With spin–orbit coupling the conduction bottom is at Γ, so the electrons' masses may differ from these.", "The gap of these bands, 1.03 eV, is well under HSE06's with spin–orbit coupling, 2.11, so their edges may be other states than the real ones, or have other shapes.", "The remaining notes are on the crystal's structure and ground state.", "At its size, the gap in r²SCAN+rVV10 is typically 20 to 40% too narrow, by our tests, and can be under half the real one."], "on_the_method": {"known_error": "These bands' gap is far from HSE06's, which our tests don't cover, and a light band's mass can then be off by a factor of two or more."}}, "run_times": {"this_property": ["r²SCAN+rVV10 single point with band energies, 2 runs (9 atoms, 45 k-points): 11 s (bands at 27 k-points) and 14 s (bands at 1 k-point) on 4 vCPUs (Intel Xeon).", "r²SCAN+rVV10 single point with band energies, 4 runs (9 atoms, 45 k-points): from 24 s (bands at 149 k-points) to 48 s (bands at 320 k-points) on 16 vCPUs (Intel Xeon), summing to 2.2 min.", "BoltzTraP2, band interpolation and Boltzmann transport (9 atoms, 3 bands, 402 irreducible k-points): 4 s on 4 vCPUs (AMD EPYC).", "Together these used 37 vCPU-minutes."]}}